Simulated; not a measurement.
{"formula": "Mg3Pd12Te", "space_group": "P4/mmm", "property": "relaxed structure and formation energy", "method": {"name": "r²SCAN", "program": "dft", "known_error": "On alloys and other crystals with few anions or none in our tests, it missed measured formation enthalpies by 0.05 eV per atom and volumes by 1.5% on average. Its competing phases and elements may have used any of our builds. Put on one zero, their energies agreed within 0.13 meV per atom in nine of ten, but about one magnetic run in fifty ended in another state."}, "notes": ["A learned potential took the relaxation's first steps, and DFT finished it. No distortion of lower symmetry was looked for, except any that an order of spins or orbitals brings, so the crystal may be unstable against one.", "The values with spin–orbit coupling rest on a further run, with no atom moved. All the others leave it out.", "The hull is built from a list of measured and predicted phases of these elements, in the same method. Most of those were relaxed by a learned potential and then loosely by DFT, which in a few left the potential's cell as it was.", "In our tests the cohesive energies of 22 transition metals missed by 0.4 eV per atom on average, and a compound carries its elements' errors in proportion.", "The states at the Fermi level are averaged over about 0.1 eV.", "A label such as Mg1 counts that element's sites, in the structure's order.", "The formation energy is relative to hcp Mg, fcc Pd (ferromagnetic in r²SCAN, unlike the real metal; the moments lower that metal by about 10 meV per Pd atom) and trigonal Te.", "Our list of phases has no other structure of this formula, so none was compared."], "values": {"formation_energy_eV_per_atom": -0.4, "energy_above_hull_meV_per_atom": 43, "cohesive_energy_eV_per_atom": 3.94, "band_gap_eV": 0.0, "states_at_fermi_level_per_eV_per_atom": 0.91, "unenhanced_sommerfeld_coefficient_mJ_per_K2_per_mol_of_atoms": 2.15, "density_g_per_cm3": 9.87, "volume_Å3_per_atom": 15.54, "magnetic_order": "none", "formation_energy_with_spin_orbit_eV_per_atom": -0.395, "band_gap_with_spin_orbit_eV": 0.0, "states_at_fermi_level_with_spin_orbit_per_eV_per_atom": 0.9, "dimensions_of_bonding": 3, "is_polar": false, "nearest_neighbours_Å": {"Mg–Pd": 2.76, "Pd–Pd": 2.77, "Pd–Te": 2.8}, "neighbours": {"Mg1 and Mg2": "12 Pd at 2.76 to 2.81 Å [cuboctahedron]", "Pd1 and Pd3": "8 Pd at 2.77 to 2.79 Å and 4 Mg at 2.80 Å [cuboctahedron]", "Pd2": "4 Te at 2.80 Å and 8 Pd at 2.86 Å", "Pd4": "4 Mg (2 at 2.76 and 2 at 2.77 Å) and 8 Pd (2 at 2.77, 2 at 2.79 and 4 at 2.80 Å) [cuboctahedron]", "Pd5": "8 Pd (2 at 2.79, 4 at 2.80 and 2 at 2.86 Å), 2 Mg at 2.81 Å and 2 Te at 2.86 Å", "Te": "12 Pd (4 at 2.80 and 8 at 2.86 Å) [TePd₁₂ cuboctahedron]"}, "shortest_distances_of_other_pairs_Å": {"Mg–Mg": 3.87}, "lowest_mixture_of_other_formulas": [{"formula": "MgPd5Te", "space_group": "P4/mmm", "share_of_atoms": 0.438, "formation_energy_eV_per_atom": -0.465, "structure_is_from": "OQMD"}, {"formula": "MgPd3", "space_group": "I4/mmm", "share_of_atoms": 0.375, "formation_energy_eV_per_atom": -0.471, "structure_is_from": "the Materials Project"}, {"formula": "MgPd5", "space_group": "Cmmm", "share_of_atoms": 0.188, "formation_energy_eV_per_atom": -0.334, "structure_is_from": "Alexandria"}], "energy_above_that_mixture_meV_per_atom": 43}, "structure": {"cell": {"a": 3.961, "c": 15.845}, "sites": [["Mg", "1a", 0, 0, 0], ["Mg", "2g", 0, 0, 0.244], ["Pd", "1c", 0.5, 0.5, 0], ["Pd", "1d", 0.5, 0.5, 0.5], ["Pd", "2h", 0.5, 0.5, 0.2461], ["Pd", "4i", 0, 0.5, 0.1224], ["Pd", "4i", 0, 0.5, 0.3697], ["Te", "1b", 0, 0, 0.5]], "relaxed_in": "r²SCAN", "before_relaxation": {"source": "a calculated one from the Alexandria database", "space_group": "P4/mmm", "cell": {"a": 3.993, "c": 16.015}, "sites": [["Mg", "1a", 0, 0, 0], ["Mg", "2g", 0, 0, 0.2442], ["Pd", "1c", 0.5, 0.5, 0], ["Pd", "1d", 0.5, 0.5, 0.5], ["Pd", "2h", 0.5, 0.5, 0.2468], ["Pd", "4i", 0, 0.5, 0.1226], ["Pd", "4i", 0, 0.5, 0.3704], ["Te", "1b", 0, 0, 0.5]]}}, "notes_on_the_results": {"notes": ["Through its 4 Te, Pd2 shares edges with 12 Pd, and corners with 20 Pd (Pd–Te–Pd 119 to 180°). Through its 2 Te, Pd5 shares edges with 3 Pd, and corners with 16 Pd (Pd–Te–Pd 59 to 180°). That count leaves out Mg.", "No lower state came from starting with parallel or opposed spins. The first, coarse run had moments, which died in the relaxation."]}, "run_times": {"relaxation_and_ground_state": ["The learned potential PET-MAD, first guess at the structure, which DFT may not use (16 atoms): 11 s on 4 vCPUs (AMD EPYC).", "r²SCAN single point, 4 runs (16 atoms): from 20 s (32 k-points, spin-polarised) to 29 s (196 k-points, light settings) on 4 vCPUs (Intel Xeon), summing to 1.8 min.", "r²SCAN single point, 19 runs: from 7 s (16 atoms, 243 k-points, spin-polarised, light settings) to 51 s (32 atoms, 98 k-points, spin-polarised, light settings) on 16 vCPUs, summing to 6.2 min.", "r²SCAN relaxation, 2 runs (16 atoms, 196 k-points, spin-polarised, 4 steps): 12 to 39 s each on 16 vCPUs.", "r²SCAN single point with band energies (16 atoms, 196 k-points, bands at 111 k-points): 20 s on 16 vCPUs (Intel Xeon).", "r²SCAN single point with density of states (16 atoms, 98 k-points, 784-point k-mesh for the density of states): 23 s on 16 vCPUs (Intel Xeon).", "r²SCAN+SOC single point with density of states (16 atoms, 98 k-points, 784-point k-mesh for the density of states): 54 s on 16 vCPUs (Intel Xeon).", "Together these used 2.4 vCPU-hours."]}}